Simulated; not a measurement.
{"formula": "Th2Hg3Sn3", "space_group": "Pmmm", "property": "orbital make-up of the electronic states", "method": {"name": "r²SCAN, with Löwdin's projections of the states", "program": "our DFT code", "known_error": "In our tests on 61 crystals, our DFT code and VASP agreed within 0.05 eV on a centre and 1 point on a share nine times in ten, but another choice of orbitals often changes a share by 10 to 60% of itself, and typically moves a centre by 0.1 eV, or by 0.3 for an early metal's d and 0.7 for a metal's p."}, "notes": ["Our DFT code projects the states on free atoms' orbitals, made orthogonal by Löwdin's method, and our own script averages over energy, so counts and shares are approximate.", "A shell's centre is the mean energy of the middle 80% of its filled states, over all its element's atoms, and its marks are the means around their 10% and 90% points. Its count includes its share of the bonds, so a formally empty shell has one too.", "Energies are from the Fermi level, and states are counted down to −12 eV, or −17 for Th 6d, Hg 5d, Sn 5s and Sn 5p. A shell may have gaps between its marks, so its centre is a mean and needn't be a level. Weight in a distant band can pull a mark far out, and the centre too.", "Densities of states are of both spins, and are converged to about 5%, except beside narrow peaks and in dips. Those at the Fermi level are averaged over about 0.1 eV, so beside a steep edge they take in its tail.", "The rest of the states lies in shells that aren't named, such as most elements' outer s, or in no orbital, as between the atoms. Most metals' empty p shells aren't projected on, so their neighbours' counts and shares take in part of that weight.", "The d shell of Th is wide enough to take in part of the neighbours' states, so its weight in the filled states and at the Fermi level can be too high.", "The f shell of Th is empty in the free atom, so its count is mixed in from other states, and its weight in the filled states and at the Fermi level depends much on the projection."], "values": {"filled_shells": {"Th 6d": {"electrons_per_atom": 3.2, "centre_eV": -2.68, "lower_mark_eV": -7.4, "upper_mark_eV": -0.5}, "Th 5f": {"electrons_per_atom": 0.5, "centre_eV": -1.37, "lower_mark_eV": -5.6, "upper_mark_eV": -0.1}, "Hg 5d": {"electrons_per_atom": 9.9, "centre_eV": -7.59, "lower_mark_eV": -8.1, "upper_mark_eV": -6.9}, "Sn 5s": {"electrons_per_atom": 1.5, "centre_eV": -7.24, "lower_mark_eV": -9.2, "upper_mark_eV": -3.6}, "Sn 5p": {"electrons_per_atom": 2.7, "centre_eV": -2.65, "lower_mark_eV": -6.7, "upper_mark_eV": -0.7}}, "states_at_the_fermi_level_per_eV_per_atom": 0.55, "mean_states_per_eV_per_atom_in_ranges_from_the_fermi_level": {"−1.5 to 0 eV": 0.51, "−0.3 to 0 eV": 0.49, "0 to 0.3 eV": 0.59, "0 to 1.5 eV": 0.75}, "shares_at_the_fermi_level_percent": {"Th 6d": 31, "Sn 5p": 27, "Th 5f": 20, "Sn 5s": 3, "Hg 5d": 1, "the rest": 17}, "states_at_the_fermi_level_per_eV_per_atom_of_its_element": {"Th 6d": 0.68, "Th 5f": 0.45, "Hg 5d": 0.022, "Sn 5s": 0.041, "Sn 5p": 0.39}}, "structure": {"cell": {"a": 4.71, "b": 4.801, "c": 9.208}, "sites": [["Th", "2q", 0, 0, 0.2544], ["Hg", "1e", 0, 0.5, 0], ["Hg", "2t", 0.5, 0.5, 0.2417], ["Sn", "1b", 0.5, 0, 0], ["Sn", "1d", 0.5, 0, 0.5], ["Sn", "1g", 0, 0.5, 0.5]], "relaxed_in": "r²SCAN", "starting_structure": "a calculated one from the Open Quantum Materials Database"}, "ground_state": {"method": "r²SCAN", "program": "our DFT code", "energy_above_hull_meV_per_atom": 7, "magnetic_order": "none"}, "notes_on_the_results": {"notes": ["Within 1.5 eV of the Fermi level the density of states, per eV and atom and averaged over about 0.1 eV, is highest (1.04) at the upper end of that range. Within 1.5 eV of the Fermi level it is lowest (0.44) at −0.75 eV.", "These states are calculated without spin–orbit coupling, which would split Hg 5d, Sn 5p, Th 5f and Th 6d."]}, "run_times": {"this_property": ["Our DFT code, r²SCAN single point with density of states (8 atoms, 256 k-points, 1,372-point k-mesh for the density of states): 28 s on 16 vCPUs (Intel Xeon)."]}}